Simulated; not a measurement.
{"formula": "ZnGaON", "space_group": "Pca2_1", "property": "point defect", "of": {"defect": "Ga on Zn's site"}, "method": {"name": "HSE06 supercell at one k-point, with the atoms held where r²SCAN left them after a search in PBEsol, and corrected for its size", "program": "VASP 6.6.1, with our DFT code for the band gap and the permittivities, and pydefect 0.10.1 for the correction"}, "notes": ["Charges from +1 to −1 were calculated, in a supercell of 64 atoms whose images lie 10.0 Å apart. There, at one mean-value k-point, away from Γ, VASP relaxed eleven defect structures with PBEsol, and then, with r²SCAN, the best at each charge that the defect held. A relaxation stops, often at its first step in the second functional, once it is predicted to gain under 4 meV more in the first or 8 meV in the second, and that gain is counted. One that runs out of steps may have up to 50 meV left. The size correction (after Kumagai and Oba) uses a static permittivity of 9.0 to 10.6 by axis.", "Only the nearest neighbours are listed, so longer bonds may be left out.", "The remaining notes are on the crystal's structure and ground state.", "The gap of an oxide of Zn, Cd, In or tetravalent Sn in r²SCAN is often half the real one."], "caution": "Some of these results are doubtful; see the notes after them.", "structure": {"cell": {"a": 5.561, "b": 6.41, "c": 5.206}, "sites": [["Zn", "4a", 0.0792, 0.1336, 0], ["Ga", "4a", 0.0876, 0.6168, 0.0008], ["O", "4a", 0.0735, 0.1325, 0.3904], ["N", "4a", 0.0905, 0.6184, 0.3694]], "relaxed_in": "r²SCAN", "starting_structure": "a calculated one from the Open Quantum Materials Database"}, "values": {"host_band_gap_eV": 2.68, "stable_charges": [1, 0], "transition_levels": [{"charges": "+1/0", "above_valence_band_eV": 2.65, "below_conduction_band_eV": 0.03, "kind": "shallow donor"}]}, "ground_state": {"method": "r²SCAN", "program": "our DFT code", "energy_above_hull_meV_per_atom": 10, "magnetic_order": "none"}, "notes_on_the_results": {"notes": ["VASP then ran HSE06 on two of the defect's structures and on the perfect cell, with the atoms held. Those are the states that were stable in r²SCAN or might become so, and the hybrid hasn't tested any other charge. The valence-band top is the perfect cell's highest level, moved by r²SCAN's step from its k-point to the true top, and the gap of 2.7 eV is HSE06's by our DFT code.", "As the Fermi level rises through the gap, the defect's charge goes from +1 to 0. (+1/0) is shallow: no deeper state of its electron was found, and a hydrogen-like model with a calculated band mass of 0.2 free-electron masses binds it by roughly 0.029 eV. No negative state was found to be stable in the gap.", "Counting from the valence-band top, the study from r²SCAN's energies, in the same gap, has (+1/0) shallow, about 0.029 eV from the conduction-band bottom by a hydrogen-like model.", "At a charge of +1, it has 3 O at 1.89 to 1.92 Å and 1 N at 1.90 Å, where Zn had 1 N at 1.97 Å and 3 O at 1.99 to 2.03 Å.", "In HSE06 some of the charge is in a band at a charge of 0, so that state is left out.", "At a charge of −1 the extra electrons spread widely from each of the search's usual starting structures that settled in PBEsol, whose conduction band lies too low. So four distorted starting structures were relaxed again at a k-point where that band lies 0.93 eV higher. The lowest structure that kept those electrons localised was relaxed in r²SCAN at the usual k-point, and kept them there too.", "These further numbers aren't settled. A state at a charge of 0 isn't counted, since some of the charge is in a band. If it is counted, then by HSE06's own states, at +1 and 0, (+1/0) lies 0.80 eV inside the conduction band. The energy of so spread an electron depends on the cell. At its one k-point, the perfect crystal's lowest empty level lies 1.25 eV above the conduction-band bottom, and the electron gains up to 0.18 eV by exchange with itself.", "A shallow level's depth isn't the hybrid's own, since the model takes its mass and permittivity from the study in r²SCAN. HSE06 often makes so wide a gap too narrow, by a few tenths of an eV or, in the widest, by over 2 eV, so levels may lie further from one edge or both than is given, and one just inside the true gap may be missed.", "The remaining notes are on the crystal's structure and ground state.", "The crystal lies 10 meV per atom above another structure of this formula, one from our own calculations in space group P3m1."], "on_the_method": {"known_error": "This sort of defect wasn't checked systematically, but donors' levels deeper than 0.1 eV were 0.3 eV from measured ones on average, and anion vacancies' 0.5 eV."}}, "run_times": {"this_property": ["Our DFT code, r²SCAN single point (16 atoms, 48 k-points): 11 s on 4 vCPUs (AMD EPYC).", "Our DFT code, HSE06 single point (16 atoms, 54 k-points): 50 s on 16 vCPUs (AMD EPYC).", "Our DFT code, r²SCAN single point with band energies (16 atoms, 108 k-points, bands at 4 k-points): 19 s on 4 vCPUs (AMD EPYC).", "Our DFT code, r²SCAN DFPT Γ-point phonons, permittivity and Born charges with their ground state (16 atoms, 96 k-points, further k-points of its own for the field's response): 70 s on 16 vCPUs (AMD EPYC).", "pydefect, finite-size charge corrections, 12 runs: 2 to 3 s each on 4 vCPUs (AMD EPYC), summing to 31 s.", "Its runs, timed or not, include those on the perfect crystal, and the semilocal search for the defect's structures."]}}